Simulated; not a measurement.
{"formula": "MgAu2Zn2", "space_group": "I4/mmm", "property": "relaxed structure and formation energy", "method": {"name": "r²SCAN", "program": "our DFT code", "known_error": "On alloys and other crystals with few anions or none in our tests, it missed measured formation enthalpies by 0.05 eV per atom and volumes by 1.5% on average. Its competing phases and elements may have used any of our builds. Put on one zero, their energies agreed within 0.13 meV per atom in nine of ten, but about one magnetic run in fifty ended in another state."}, "notes": ["A learned potential took the relaxation's first steps, and DFT finished it. No distortion of lower symmetry was looked for, except any that an order of spins or orbitals brings, so the crystal may be unstable against one.", "The values with spin–orbit coupling rest on a further run, with no atom moved. All the others leave it out. In our tests on six compounds, our DFT code and VASP differed by 0.01 eV per atom on average in the coupling's effect on the formation energy.", "The hull is built from a list of measured and predicted phases of these elements, in the same method. Most of those were relaxed by a learned potential and then loosely by DFT, which in a few left the potential's cell as it was.", "In our tests the cohesive energies of 22 transition metals missed by 0.4 eV per atom on average, and a compound carries its elements' errors in proportion.", "The states at the Fermi level are averaged over about 0.1 eV.", "The formation energy is relative to hcp Mg, fcc Au and hcp Zn.", "Our list of phases has no other structure of this formula, so none was compared."], "caution": "Some of these results are doubtful; see the notes after them.", "values": {"formation_energy_eV_per_atom": -0.33, "energy_above_hull_meV_per_atom": 36, "cohesive_energy_eV_per_atom": 2.63, "band_gap_eV": 0.0, "states_at_fermi_level_per_eV_per_atom": 0.28, "unenhanced_sommerfeld_coefficient_mJ_per_K2_per_mol_of_atoms": 0.66, "density_g_per_cm3": 10.47, "volume_Å3_per_atom": 17.42, "magnetic_order": "none", "formation_energy_with_spin_orbit_eV_per_atom": -0.344, "band_gap_with_spin_orbit_eV": 0.0, "states_at_fermi_level_with_spin_orbit_per_eV_per_atom": 0.29, "dimensions_of_bonding": 3, "is_polar": false, "nearest_neighbours_Å": {"Zn–Zn": 2.56, "Au–Zn": 2.66, "Mg–Au": 2.9}, "neighbours": {"Mg": "8 Au at 2.90 Å [distorted cube]", "Au": "4 Zn at 2.66 Å, 1 Au at 2.73 Å and 4 Mg at 2.90 Å", "Zn": "4 Zn at 2.56 Å and 4 Au at 2.66 Å"}, "shortest_distances_of_other_pairs_Å": {"Mg–Mg": 3.63, "Mg–Zn": 3.78}, "lowest_mixture_of_other_formulas": [{"formula": "AuZn3", "space_group": "Pm-3n", "share_of_atoms": 0.4, "formation_energy_eV_per_atom": -0.18, "structure_is_from": "the Materials Project"}, {"formula": "MgAu2Zn", "space_group": "P6_3/mmc", "share_of_atoms": 0.4, "formation_energy_eV_per_atom": -0.431, "structure_is_from": "OQMD"}, {"formula": "MgAu", "space_group": "Pm-3m", "share_of_atoms": 0.2, "formation_energy_eV_per_atom": -0.61, "structure_is_from": "the Materials Project"}], "energy_above_that_mixture_meV_per_atom": 36}, "structure": {"cell": {"a": 3.625, "c": 13.253}, "sites": [["Mg", "2a", 0, 0, 0], ["Au", "4e", 0, 0, 0.3971], ["Zn", "4d", 0, 0.5, 0.25]], "relaxed_in": "r²SCAN", "before_relaxation": {"source": "a calculated one from the Alexandria database", "space_group": "I4/mmm", "cell": {"a": 3.679, "c": 13.388}, "sites": [["Mg", "2a", 0, 0, 0], ["Au", "4e", 0, 0, 0.3973], ["Zn", "4d", 0, 0.5, 0.25]]}}, "notes_on_the_results": {"notes": ["In a separate calculation of its elastic constants at 0 K, a strain lowered the structure's energy, so it came out mechanically unstable. These values are for it undistorted.", "No lower state came from starting with parallel spins."]}, "run_times": {"relaxation_and_ground_state": ["The learned potential PET-MAD, first guess at the structure, which DFT may not use (5 atoms): 11 s on 4 vCPUs (AMD EPYC).", "Our DFT code, r²SCAN single point, 5 runs (5 atoms): from 5 s (400 k-points, light settings) to 8 s (1,125 k-points) on 4 vCPUs (AMD EPYC), summing to 34 s.", "Our DFT code, r²SCAN relaxation (5 atoms, 400 k-points, 5 steps): 10 s on 4 vCPUs (AMD EPYC).", "Our DFT code, r²SCAN relaxation (5 atoms, 1,125 k-points, 4 steps): 7 s on 16 vCPUs (AMD EPYC).", "Our DFT code, r²SCAN single point with band energies (5 atoms, 512 k-points, bands at 223 k-points): 12 s on 4 vCPUs (AMD EPYC).", "Our DFT code, r²SCAN single point with density of states (5 atoms, 243 k-points, 1,944-point k-mesh for the density of states): 9 s on 4 vCPUs (AMD EPYC).", "Our DFT code, r²SCAN+SOC single point with density of states (5 atoms, 243 k-points, 1,944-point k-mesh for the density of states): 10 s on 16 vCPUs (AMD EPYC).", "Together these used 9.6 vCPU-minutes."]}}